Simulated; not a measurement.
{"formula": "La5Zn2In5", "space_group": "C2/m", "property": "optical response and colour of a metal", "method": {"name": "r²SCAN", "program": "dft", "known_error": "In our tests on 21 metals, its reflectance near 633 nm missed the measured one by 4 percentage points in the median, but by 19 to 28 in copper, TiN and AuAl₂, and in an earlier test by 38 in VN."}, "notes": ["The spectrum is that of independent particles, without local fields or spin–orbit coupling. The free electrons' damping isn't calculated, but taken as 0.1 eV. The transitions between bands are smeared by 0.1 eV, and their lifetimes, which would smooth peaks and dips, are left out.", "A reflectance is a flat surface's at normal incidence, and the colour is that of its mirror reflection in daylight. They and ε are means over polarisations. The film is free-standing and has that mean ε, and the sunlight is AM1.5G. The sphere is far smaller than the wavelength, and a value for a range is a mean over photon energy.", "r²SCAN misplaces the f levels of La, so the transitions from or to them are unreliable.", "The lowest plasmon is taken as the first energy at which ε₁ rises through zero with an ε₂ under 2, or under 5 if that zero is sharp. The strongest peak of energy loss can lie far higher. Over 8 eV ε₁ often grazes zero, so the plasmon can be many eV wide, and another zero could have counted. Its energy hasn't been tested against measurement."], "values": {"unscreened_plasma_energy_of_free_electrons_eV": 2.15, "least_unscreened_plasma_energy_over_polarisations_eV": 1.63, "polarisation_of_plasmon_and_onset": "in the direction in which the crystal conducts best", "lowest_plasmon_eV": 11.74, "interband_onset_eV": null, "reflectance_percent": {"450 nm": 57, "550 nm": 59, "633 nm": 59, "650 nm": 59}, "permittivity_at_633_nm": {"ε1": -2.5, "ε2": 25}, "interband_ε2": {"0.5 eV": 54, "0.75 eV": 42, "1 eV": 32, "1.25 eV": 34, "1.5 eV": 31, "2 eV": 24, "3 eV": 12, "5 eV": 6.2}, "plasmonic_quality_−ε1/ε2_at_633_nm": 0.1, "colour_CIELAB": {"L*": 81, "a*": 0, "b*": 2, "C*": 2}, "sunlight_absorbed_by_an_opaque_piece_percent": 41, "daylight_through_a_10_nm_film_percent": 20, "width_of_hyperbolic_range_eV": 0.0, "absorption_of_a_small_sphere_in_water_um2_per_um3": {"400 to 700 nm": 16, "700 to 1350 nm": 4.2}, "mean_interband_ε2_from_800_to_2500_nm": 38}, "structure": {"cell": {"a": 16.629, "b": 4.946, "c": 10.709, "beta": 129.48}, "sites": [["La", "2a", 0, 0, 0], ["La", "4i", 0.132, 0, 0.4385], ["La", "4i", 0.164, 0, 0.8333], ["Zn", "4i", 0.3456, 0, 0.7949], ["In", "2d", 0, 0.5, 0.5], ["In", "4i", 0.2581, 0, 0.2703], ["In", "4i", 0.4703, 0, 0.1714]], "relaxed_in": "r²SCAN", "starting_structure": "a calculated one from the Alexandria database"}, "ground_state": {"method": "r²SCAN", "program": "dft", "energy_above_hull_meV_per_atom": 59, "magnetic_order": "none"}, "notes_on_the_results": {"notes": ["The free electrons' plasma energy is 2.15 eV (2.4 perpendicular to the bc plane, 2.3 along c and 1.6 along b). The plasmon is given for light polarised in the direction in which the crystal conducts best. That polarisation's ε₁ first rises through zero at 0.40 eV, but with an ε₂ of 56 that is too damped to count as a plasmon. The lowest zero that is sharp, or has little loss, is the plasmon at 11.74 eV.", "For light polarised in the direction in which the crystal conducts best, the ε₂ of the transitions between bands is already over 1 at 0.3 eV, the lowest energy that is looked at, so no onset is given. A clear window, in which it stays under 1 just above the plasmon, is looked for only where the plasmon lies under 5 eV.", "At 633 nm, depending on the polarisation, the reflectance runs from 57 to 62%, a contrast of 5 points.", "The absorption of a small sphere of it in water has no strong, clear peak between 0.5 and 5 eV, but rises to 89 μm² per μm³ by 5 eV. The sphere's plasmon needs ε₁ near −3.5 and a small ε₂.", "From 1.38 eV to 1.93 eV, ε₁ is negative for one polarisation and positive for another, and that is the widest of several such stretches. But to count as hyperbolic it has to be larger in size than ε₂ in both, and no such range is 0.05 eV wide. Within that stretch it comes nearest at 1.60 eV, where ε is −4.8 + 29i nearly perpendicular to the ab plane and 4.3 + 27i along b."]}, "run_times": {"this_property": ["r²SCAN single point with independent-particle optics (12 atoms, 192 k-points, 226 bands, k·p interpolation between the k-points): 2.1 min on 16 vCPUs (AMD EPYC)."]}}